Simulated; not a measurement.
{"formula": "Zr4Ni", "space_group": "P-1", "property": "optical response and colour of a metal", "method": {"name": "r²SCAN", "program": "dft", "known_error": "In our tests on 21 metals, its reflectance near 633 nm missed the measured one by 4 percentage points in the median, but by 19 to 28 in copper, TiN and AuAl₂, and in an earlier test by 38 in VN."}, "notes": ["The spectrum is that of independent particles, without local fields or spin–orbit coupling. The free electrons' damping isn't calculated, but taken as 0.1 eV. The transitions between bands are smeared by 0.1 eV, and their lifetimes, which would smooth peaks and dips, are left out.", "A reflectance is a flat surface's at normal incidence, and the colour is that of its mirror reflection in daylight. They and ε are means over polarisations. The film is free-standing and has that mean ε, and the sunlight is AM1.5G. The sphere is far smaller than the wavelength, and a value for a range is a mean over photon energy.", "The lowest plasmon is taken as the first energy at which ε₁ rises through zero with an ε₂ under 2, or under 5 if that zero is sharp. The strongest peak of energy loss can lie far higher. Over 8 eV ε₁ often grazes zero, so the plasmon can be many eV wide, and another zero could have counted. Its energy hasn't been tested against measurement."], "structure": {"cell": {"a": 5.037, "b": 5.583, "c": 8.406, "alpha": 72.56, "beta": 85.79, "gamma": 65.8}, "sites": [["Zr", "2i", 0.081, 0.3695, 0.3708], ["Zr", "2i", 0.2041, 0.2092, 0.0037], ["Zr", "2i", 0.284, 0.8576, 0.7481], ["Zr", "2i", 0.3955, 0.7579, 0.3673], ["Ni", "2i", 0.3231, 0.6434, 0.0845]], "relaxed_in": "r²SCAN", "starting_structure": "a calculated one from the Alexandria database"}, "values": {"unscreened_plasma_energy_of_free_electrons_eV": 2.31, "least_unscreened_plasma_energy_over_polarisations_eV": 1.95, "polarisation_of_plasmon_and_onset": "in the direction in which the crystal conducts best", "lowest_plasmon_eV": 16.34, "interband_onset_eV": null, "reflectance_percent": {"450 nm": 55, "550 nm": 59, "633 nm": 61, "650 nm": 61}, "permittivity_at_633_nm": {"ε1": -4.5, "ε2": 25}, "interband_ε2": {"0.5 eV": 101, "0.75 eV": 71, "1 eV": 53, "1.25 eV": 41, "1.5 eV": 34, "2 eV": 24, "3 eV": 16, "5 eV": 8.1}, "plasmonic_quality_−ε1/ε2_at_633_nm": 0.18, "colour_CIELAB": {"L*": 81, "a*": 0, "b*": 3, "C*": 3}, "sunlight_absorbed_by_an_opaque_piece_percent": 37, "daylight_through_a_10_nm_film_percent": 19, "width_of_hyperbolic_range_eV": 0.0, "absorption_of_a_small_sphere_in_water_um2_per_um3": {"400 to 700 nm": 13, "700 to 1350 nm": 3.9}, "mean_interband_ε2_from_800_to_2500_nm": 57}, "ground_state": {"method": "r²SCAN", "program": "dft", "energy_above_hull_meV_per_atom": 48, "magnetic_order": "none"}, "notes_on_the_results": {"notes": ["The free electrons' plasma energy is 2.31 eV (2.6 at 9° from a, 2.3 at 30° from c and 2.0 at 21° from b). The plasmon is given for light polarised in the direction in which the crystal conducts best. That polarisation's ε₁ first rises through zero at 0.35 eV, but with an ε₂ of 169 that is too damped to count as a plasmon. The lowest zero that is sharp, or has little loss, is the plasmon at 16.34 eV.", "For light polarised in the direction in which the crystal conducts best, the ε₂ of the transitions between bands is already over 1 at 0.3 eV, the lowest energy that is looked at, so no onset is given. A clear window, in which it stays under 1 just above the plasmon, is looked for only where the plasmon lies under 5 eV.", "At 633 nm, depending on the polarisation, the reflectance runs from 57 to 63%, a contrast of 6 points.", "The absorption of a small sphere of it in water has no strong, clear peak between 0.5 and 5 eV, but rises to 65 μm² per μm³ by 5 eV. The sphere's plasmon needs ε₁ near −3.5 and a small ε₂.", "From 0.3 eV, the lowest energy that is looked at, to 1.68 eV, ε₁ is negative for one polarisation and positive for another. But to count as hyperbolic it has to be larger in size than ε₂ in both, and no such range is 0.05 eV wide. Within that stretch it comes nearest at 0.72 eV, where ε is −13 + 91i nearly perpendicular to the bc plane and 10 + 72i at 4° from b."]}, "run_times": {"this_property": ["r²SCAN single point with independent-particle optics (10 atoms, 336 k-points, 168-point k-mesh for the optics, 176 bands, k·p interpolation between the k-points): 74 s on 16 vCPUs (AMD EPYC)."]}}